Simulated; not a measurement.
{"formula": "SrLa2Ag2", "space_group": "P4/mbm", "property": "Bader charges", "method": {"name": "r²SCAN, with Bader's analysis of the density", "program": "our DFT code", "known_error": "In our tests on over 100 crystals, our DFT code's and VASP's mean charges of an element differed by 0.01 e in the median, and by about 0.3 e at most, in perchlorates, where our DFT code's match a calculation with all the electrons."}, "notes": ["A Bader charge is not an oxidation state: in a salt it's usually smaller, and in an alloy it also counts how the atoms share the space.", "Our own script averages the atoms' charges, and gives any maximum of the density on a bond between two like atoms of a non-metal or metalloid to those atoms.", "Electrons between the atoms, as in an electride, count as an atom's unless the density has a maximum there."], "structure": {"cell": {"a": 8.807, "c": 4.081}, "sites": [["Sr", "2a", 0, 0, 0], ["La", "4h", 0.1583, 0.6583, 0.5], ["Ag", "4g", 0.3748, 0.8748, 0]], "relaxed_in": "r²SCAN", "starting_structure": "a calculated one from the Alexandria database"}, "values": {"mean_charges_e": {"Sr": 0.91, "La": 1.1, "Ag": -1.55}, "mean_basin_volumes_Å3": {"Sr": 26.9, "La": 29.9, "Ag": 35.8}}, "ground_state": {"method": "r²SCAN", "program": "our DFT code", "energy_above_hull_meV_per_atom": 69, "magnetic_order": "none"}, "run_times": {"this_property": ["Our DFT code, r²SCAN single point with Bader charges (10 atoms, 256 k-points): 57 s on 4 vCPUs (Intel Xeon)."]}}